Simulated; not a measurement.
{"formula": "ZrFeGe2", "space_group": "P4/nmm", "property": "magnetic ordering temperature, exchange couplings and magnons", "method": {"name": "r²SCAN linear response, with a classical Monte Carlo", "program": "The DFT code and UppASD 6.0.2"}, "notes": ["These values belong to the calculated collinear order, which may well not be the real one, and another order would have others.", "The spins are turned slightly, with all the electrons free to relax, and the energy is mapped on E = −Σ J e·e over pairs of unit vectors, so a positive J favours parallel spins.", "The Curie–Weiss temperature is much rougher than an ordering temperature, and can have the wrong sign where couplings compete.", "A coupling's neighbours are the number of such pairs that an atom of its first site has, on average.", "The remaining notes are on the crystal's structure and ground state.", "r²SCAN can give a metal moments that are too large, or that the real one lacks, and can choose the wrong order."], "caution": "Some of these results are doubtful; see the notes after them.", "values": {"neel_temperature_K": 672, "mean_field_temperature_K": 1470, "curie_weiss_temperature_K": 1430, "model_keeps_the_order": true, "magnon_bandwidth_meV": 693, "mean_spins_with_what_they_induce_μB": {"Fe": 2.83}, "chief_couplings": [{"pair": "Fe–Fe", "distance_Å": 2.64, "neighbours": 4, "spins": "parallel", "J_meV": 116.3}, {"pair": "Fe–Fe", "distance_Å": 3.73, "neighbours": 4, "spins": "parallel", "J_meV": -22.1}, {"pair": "Fe–Fe", "distance_Å": 5.27, "neighbours": 4, "spins": "parallel", "J_meV": -4.9}, {"pair": "Fe–Fe", "distance_Å": 5.9, "neighbours": 8, "spins": "parallel", "J_meV": 2.7}, {"pair": "Fe–Fe", "distance_Å": 11.25, "neighbours": 8, "spins": "opposed", "J_meV": -1.0}, {"pair": "Fe–Fe", "distance_Å": 11.25, "neighbours": 8, "spins": "opposed", "J_meV": 0.4}]}, "structure": {"origin_choice": 2, "cell": {"a": 3.73, "c": 9.579}, "sites": [["Zr", "2c", 0.25, 0.25, 0.2699], ["Fe", "2a", 0.75, 0.25, 0], ["Ge", "2b", 0.75, 0.25, 0.5], ["Ge", "2c", 0.25, 0.25, 0.8256]], "relaxed_in": "r²SCAN", "starting_structure": "a calculated one from the Alexandria database"}, "ground_state": {"method": "r²SCAN", "program": "dft", "energy_above_hull_meV_per_atom": 0, "magnetic_order": "antiferromagnetic"}, "notes_on_the_results": {"notes": ["In this calculation it is a metal.", "All of one atom's couplings add up to: Fe +380 meV. In such a sum each counts as positive where it favours this order. The model fades them out between 12 and 24 Å, and each sum is of the faded ones, though the chief couplings are given whole. In the model, parallel spins lie 4.8 meV per spin above this order, with the structure held.", "In the model this order is stable against every small turn, so no spiral, canting or other order lies lower.", "The magnons are from linear spin-wave theory without anisotropy, and long waves travel at 7.2 km/s in the fastest direction. The long waves' speed in the slowest direction couldn't be settled. But the long waves depend too much on distant couplings for that to be given as a value. The higher magnons would be broadened by the electrons' spin flips.", "The response is on a k-mesh of 507 points, with a smearing of 0.1 eV.", "A metal's distant couplings converge slowly. In our test on 142 metals of up to 16 atoms, by the force theorem, a k-mesh 1.5 times as fine, with the couplings faded out by 36 Å, changed the mean-field temperature by a median 1%. It changed those stiffnesses and magnon speeds that we would give as values by a median 3%, and one in ten by over 14%, and it reversed the order's stability against small turns in 9 of the metals."]}, "run_times": {"this_property": ["r²SCAN single point (16 atoms, 50 k-points, spin-polarised, light settings): 17 s on 4 vCPUs (Intel Xeon).", "r²SCAN single point with exchange couplings (16 atoms, 507 k-points, spin-polarised): 17 min on 8 vCPUs (Intel Xeon).", "UppASD, classical Heisenberg Monte Carlo temperature scan with the model's ground state and spin waves (4 spins and 1,792 couplings per cell, supercells of some thousands of spins): 12 min on 2 vCPUs (AMD EPYC).", "Together these used 2.7 vCPU-hours."]}}